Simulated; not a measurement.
{"formula": "SrLa5Sn3", "space_group": "P6_3/mcm", "property": "relaxed structure and formation energy", "method": {"name": "r²SCAN", "program": "dft", "known_error": "On alloys and other crystals with few anions or none in our tests, it missed measured formation enthalpies by 0.05 eV per atom and volumes by 1.5% on average. Its competing phases and elements may have used any of our builds. Put on one zero, their energies agreed within 0.13 meV per atom in nine of ten, but about one magnetic run in fifty ended in another state."}, "notes": ["A learned potential took the relaxation's first steps, and DFT finished it. No distortion of lower symmetry was looked for, except any that an order of spins or orbitals brings, so the crystal may be unstable against one.", "The values with spin–orbit coupling rest on a further run, with no atom moved and the spins started along c. All the others leave it out.", "The hull is built from a list of measured and predicted phases of these elements, in the same method. Most of those were relaxed by a learned potential and then loosely by DFT, which in a few left the potential's cell as it was.", "The states at the Fermi level are averaged over about 0.1 eV.", "A label such as La1 counts that element's sites, in the structure's order.", "Our list of phases has no other structure of this formula, so none was compared.", "r²SCAN puts grey tin, the reference for Sn, about 0.1 eV per atom too far below white tin, the metal (against the real difference in Mehl et al., arXiv:2010.07168). So a metal's formation energy can be about 0.1 eV too high for each Sn atom, as our fit to measured intermetallics also finds, with a wide scatter. That changes its energy above the hull only where elemental Sn is a competing phase.", "r²SCAN can give a metal moments that are too large, or that the real one lacks, and can choose the wrong order."], "structure": {"cell": {"a": 9.868, "c": 7.027}, "sites": [["Sr", "2b", 0, 0, 0], ["La", "4d", "1/3", "2/3", 0], ["La", "6g", 0.3391, 0, 0.25], ["Sn", "6g", 0.6695, 0, 0.25]], "relaxed_in": "r²SCAN", "before_relaxation": {"source": "a calculated one from the Alexandria database", "space_group": "P6_3/mcm", "cell": {"a": 9.85, "c": 6.998}, "sites": [["Sr", "2b", 0, 0, 0], ["La", "4d", "1/3", "2/3", 0], ["La", "6g", 0.3364, 0, 0.25], ["Sn", "6g", 0.6654, 0, 0.25]]}}, "values": {"formation_energy_eV_per_atom": -0.717, "energy_above_hull_meV_per_atom": 25, "cohesive_energy_eV_per_atom": 4.19, "band_gap_eV": 0.0, "states_at_fermi_level_per_eV_per_atom": 0.53, "unenhanced_sommerfeld_coefficient_mJ_per_K2_per_mol_of_atoms": 1.26, "density_g_per_cm3": 6.38, "volume_Å3_per_atom": 32.92, "magnetic_order": "ferromagnetic", "kind_of_order_is_decided_in_this_method": true, "net_moment_μB_per_formula_unit": 3.49, "formation_energy_with_spin_orbit_eV_per_atom": -0.718, "band_gap_with_spin_orbit_eV": 0.0, "states_at_fermi_level_with_spin_orbit_per_eV_per_atom": 0.55, "dimensions_of_bonding": 3, "is_polar": false, "nearest_neighbours_Å": {"La–Sn": 3.26, "La–La": 3.51, "Sr–Sr": 3.51}, "neighbours": {"Sr": "2 Sr at 3.51 Å, 6 Sn at 3.70 Å and 6 La at 3.78 Å", "La1": "8 La (2 at 3.51 and 6 at 3.70 Å) and 6 Sn at 3.74 Å", "La2": "5 Sn (1 at 3.26, 2 at 3.30 and 2 at 3.51 Å), 4 La at 3.70 Å and 2 Sr at 3.78 Å", "Sn": "9 La at 3.26 to 3.74 Å and 2 Sr at 3.70 Å"}, "lowest_mixture_of_other_formulas": [{"formula": "La5Sn3", "space_group": "P6_3/mcm", "share_of_atoms": 0.556, "formation_energy_eV_per_atom": -0.832, "structure_is_from": "the Materials Project"}, {"formula": "La3Sn", "space_group": "Pm-3m", "share_of_atoms": 0.278, "formation_energy_eV_per_atom": -0.556, "structure_is_from": "the Materials Project"}, {"formula": "Sr2Sn", "space_group": "Pnma", "share_of_atoms": 0.167, "formation_energy_eV_per_atom": -0.753, "structure_is_from": "the Materials Project"}], "energy_above_that_mixture_meV_per_atom": 25}, "notes_on_the_results": {"notes": ["The formation energy is relative to fcc Sr (ferromagnetic in r²SCAN, unlike the real metal; the moments lower that metal by about 8 meV per Sr atom), double hcp La and grey Sn."]}, "run_times": {"relaxation_and_ground_state": ["The learned potential PET-MAD, first guess at the structure, which DFT may not use (18 atoms): 11 s on 4 vCPUs (Intel Xeon).", "r²SCAN single point, 2 runs (18 atoms): 33 s (96 k-points, light settings) and 49 s (36 k-points, spin-polarised) on 4 vCPUs (Intel Xeon).", "r²SCAN single point, 11 runs (18 atoms, spin-polarised): from 15 s to 74 s (both of those: 96 k-points, light settings) on 16 vCPUs, summing to 5.9 min.", "r²SCAN relaxation, 2 runs (18 atoms, 96 k-points, spin-polarised, 5 steps): 45 to 50 s each on 16 vCPUs (AMD EPYC).", "r²SCAN single point with band energies (18 atoms, 175 k-points, bands at 68 k-points, spin-polarised): 89 s on 16 vCPUs (AMD EPYC).", "r²SCAN single point with density of states (18 atoms, 36 k-points, 288-point k-mesh for the density of states, spin-polarised): 34 s on 16 vCPUs (AMD EPYC).", "r²SCAN+SOC single point with density of states (18 atoms, 36 k-points, 288-point k-mesh for the density of states): 3.1 min on 16 vCPUs (AMD EPYC).", "Together these used 3.5 vCPU-hours."]}}